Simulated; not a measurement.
{"material": "amorphous SiO₂/largely crystalline HfO₂ with an oxide layer of Yb", "family": "dipole layers between amorphous silica and largely crystalline hafnia", "design": {"dopant": "Yb", "codopant": null, "share": 50}, "added_cations_1e14_per_cm2": {"Yb": 7.26}, "method": "Learned potentials made this structure. NEP89 quenched the two films, and PET-MAD relaxed them, and then, with every mass set to 25 u, melted the middle of the stack at 5000 K, held it at 3200 K for 4.5 ps, cooled it to 1400 K in 9 ps and then to 100 K, and relaxed it. r²SCAN in VASP at 420 eV (PAW, Γ point, dipole correction) then relaxed it for up to 12 steps, towards 0.12 eV/Å. Atoms tagged 0 stayed where the potentials put them, and those tagged 2 moved as one body. A threshold shift is the vacuum step of a blank, which is the same stack with a layer of HfO₂, less this stack's. The learned potential is poor for open 4f shells, so it melted Lu in place of Yb, and only the DFT relaxation tells the two apart. There Yb is trivalent, with its 4f electrons held in the core, so their levels are left out of the gap. Our DFT code has no PAW file of Eu, Gd or Yb with 4f in the core, so VASP calculated these cells. The undoped ones are our DFT code's.", "check_against_measurements": "This method missed its check: for six elements, differences between mean shifts were 0.32 V off, where 0.25 was allowed and predicting no change gives 0.44. That supports a large change's direction, and not its size. The other quantities are unchecked. No measured shift was compared for Yb.", "limits": "There is no silicon channel, gate metal or fixed charge, and the layer was put at the interface by hand. The potentials have no explicit long-range electrostatics. PET-MAD's energies favour large dipoles more than r²SCAN's do, so it probably exaggerates differences between layers. The slab's free faces can set its gap. The melt's height is fixed by an assumed volume for each oxide, which the added thickness mostly repeats.", "note": "This is one small glass. Its step scatters from glass to glass by 0.6 to 1.2 V, depending on the layer, so only the mean of many is a prediction. A state's shares are of its weight inside VASP's PAW spheres, and another division would give other shares.", "zero_of_the_shifts": "The blank only adds HfO₂ to HfO₂, which should shift nothing, yet its vacuum step lies 0.26 ± 0.05 V from that of the stack with no layer, for an unknown cause. So the zero of these shifts is unsure by about that much, and those from the blank were mostly more negative than the measured ones.", "threshold_shift_of_all_cells_V": {"mean": -0.272, "standard_error": 0.088, "cells": 127, "mean_from_the_stack_with_no_layer": -0.004}, "r2SCAN": {"vacuum_step_hafnia_less_silica_eV": -2.818, "slab_gap_eV": 3.256, "highest_filled_state_shares": {"O": 0.95, "Si": 0.0, "Hf": 0.0, "Yb": 0.05}, "lowest_empty_state_shares": {"O": 0.15, "Si": 0.0, "Hf": 0.85, "Yb": 0.0}, "threshold_shift_V": 1.2, "largest_force_left_eV_per_angstrom": 0.137, "dopants": {"Yb": {"effective_coordination_number": 4.73, "oxygen_bond_angstrom": 2.184, "share_of_its_oxygens_on_Si": 0.75, "share_of_its_oxygens_on_Hf": 0.41}}, "Si_O_Si_bridges": 36, "oxygens_on_one_Si": 24, "O_O_bonds": 0}, "structure_from_the_learned_potentials": {"cell_angstrom": [10.5, 10.5, 29.0], "elements": "O O O O O O Si Si O Si Si O Si Si O O O Si O O O O O Si O Si O O O O O O Si O O Si Si Si O Si O O O O Si O O O Si O O Si Si Si O Si O O O Si O Si O O O Si O O O Si O O O Hf O Hf O O Hf O O O O O Hf Hf O O O O O O Hf O Hf O O O O Hf O O O O O O Hf Hf Hf Hf O O Hf O O O Hf Hf O O O Hf O O O Hf Hf Hf O Hf O O O Hf Hf O O Hf O O O O O Hf O Yb O O O Yb Yb Yb O O O Yb O Yb Yb O O O O Yb", "tags": "01001011010111000000111110000110010111011001010100001110001000111111111121122112221212221211211211112221111212112222212221212222212112111211211111111111111111111111", "positions_angstrom": [[6.141, 8.973, 7.325], [7.165, 4.193, 15.384], [9.391, 1.949, 9.084], [10.166, 5.298, 6.278], [0.943, 7.646, 9.825], [6.963, 2.756, 8.437], [8.361, 3.19, 9.198], [0.001, 8.706, 15.369], [1.742, 6.793, 5.506], [4.457, 8.796, 10.549], [8.683, 5.002, 6.885], [8.912, 0.386, 11.16], [6.031, 5.237, 16.041], [2.182, 6.435, 13.34], [5.403, 3.307, 6.479], [3.148, 7.397, 7.683], [1.824, 9.548, 8.008], [3.17, 6.574, 6.279], [3.683, 3.306, 8.457], [4.172, 9.455, 9.074], [5.828, 9.311, 11.33], [0.38, 3.551, 12.763], [9.688, 5.817, 10.593], [3.06, 3.964, 9.979], [3.232, 9.103, 11.521], [0.199, 6.823, 6.029], [8.494, 9.266, 6.601], [4.538, 7.1, 5.55], [6.724, 8.22, 5.029], [6.04, 3.39, 13.222], [2.681, 2.752, 13.702], [7.877, 6.436, 6.663], [0.592, 8.653, 8.595], [2.482, 2.866, 11.021], [10.077, 9.801, 9.078], [9.031, 0.409, 9.586], [0.777, 6.228, 10.605], [6.217, 9.1, 12.893], [7.638, 0.006, 8.839], [8.367, 5.14, 11.3], [2.652, 7.849, 14.069], [3.407, 5.007, 6.53], [8.854, 4.558, 8.458], [1.856, 5.13, 9.937], [5.357, 8.448, 5.968], [1.503, 5.732, 14.678], [4.016, 9.436, 6.31], [1.175, 1.017, 12.447], [8.147, 7.855, 5.819], [7.968, 3.675, 6.199], [6.979, 1.038, 6.492], [7.304, 10.127, 7.312], [2.355, 2.151, 15.191], [5.414, 5.77, 9.924], [7.64, 9.66, 13.496], [4.506, 4.257, 7.446], [0.11, 7.644, 7.431], [5.345, 5.358, 8.359], [6.248, 7.511, 13.362], [3.329, 9.028, 7.758], [9.567, 7.525, 5.051], [6.842, 2.643, 6.827], [8.231, 3.603, 10.752], [1.876, 3.065, 18.9], [3.827, 8.955, 16.628], [6.877, 2.83, 14.443], [4.465, 4.613, 10.602], [3.413, 5.685, 12.707], [4.765, 7.202, 10.239], [1.64, 2.593, 12.433], [1.027, 6.541, 12.192], [0.413, 9.494, 14.01], [10.282, 3.604, 23.969], [0.022, 9.236, 18.247], [8.658, 4.918, 18.458], [10.281, 10.294, 22.443], [5.031, 9.176, 22.156], [6.646, 5.244, 20.234], [5.039, 6.551, 19.696], [5.03, 6.454, 21.957], [5.032, 3.924, 22.147], [6.779, 3.605, 23.966], [3.272, 0.398, 20.215], [8.531, 9.18, 22.151], [5.163, 1.399, 19.922], [6.781, 5.043, 22.437], [10.283, 6.41, 23.909], [10.279, 1.161, 23.92], [4.737, 8.505, 19.378], [1.53, 9.174, 22.152], [10.393, 5.234, 20.31], [3.268, 5.539, 20.297], [1.53, 7.702, 23.54], [1.496, 0.225, 18.201], [0.008, 4.03, 18.311], [8.532, 3.929, 22.154], [3.201, 0.729, 15.208], [9.548, 7.432, 15.05], [2.908, 3.168, 16.346], [5.073, 0.07, 15.681], [5.039, 1.203, 21.959], [8.531, 6.457, 21.954], [3.278, 8.85, 23.971], [4.017, 6.209, 17.969], [10.358, 10.459, 20.259], [6.11, 1.713, 15.375], [3.399, 4.163, 17.971], [1.531, 2.455, 23.545], [8.522, 6.323, 19.825], [5.03, 7.704, 23.543], [10.091, 2.458, 19.655], [7.009, 7.486, 19.201], [10.283, 5.041, 22.437], [3.282, 6.408, 23.912], [1.535, 6.452, 21.954], [10.279, 8.852, 23.968], [3.281, 10.289, 22.442], [3.296, 9.597, 18.414], [6.78, 6.411, 23.912], [6.781, 8.853, 23.969], [8.532, 1.209, 21.96], [1.364, 1.4, 19.863], [1.533, 3.922, 22.15], [8.553, 9.856, 18.6], [3.282, 3.602, 23.968], [3.282, 5.04, 22.438], [8.53, 7.707, 23.539], [5.032, 2.457, 23.542], [3.284, 1.16, 23.912], [6.603, 9.286, 18.466], [1.527, 1.202, 21.962], [1.503, 5.443, 18.056], [5.014, 9.804, 13.835], [6.781, 10.295, 22.444], [8.522, 1.107, 19.747], [6.697, 10.398, 20.262], [4.575, 3.108, 19.216], [8.531, 2.456, 23.546], [1.058, 8.256, 16.573], [8.201, 1.982, 17.913], [6.785, 1.162, 23.92], [6.935, 2.368, 20.164], [6.624, 9.4, 16.452], [1.469, 6.497, 19.796], [6.866, 6.511, 16.512], [10.078, 4.777, 14.274], [1.93, 8.322, 19.161], [6.826, 5.734, 10.795], [9.712, 9.848, 16.329], [9.391, 1.674, 16.126], [2.536, 9.891, 13.297], [9.545, 0.527, 13.038], [5.059, 0.35, 18.113], [0.809, 1.711, 15.32], [4.793, 5.7, 15.104], [7.519, 7.934, 15.101], [8.419, 2.154, 14.261], [2.928, 7.024, 16.061], [6.944, 3.661, 18.526], [8.448, 5.294, 12.893], [5.429, 4.278, 17.217], [10.03, 7.523, 19.215], [10.071, 3.75, 16.421], [5.391, 5.403, 12.993]]}, "structure_after_r2SCAN": {"cell_angstrom": [10.5, 10.5, 29.0], "elements": "O O O O O O Si Si O Si Si O Si Si O O O Si O O O O O Si O Si O O O O O O Si O O Si Si Si O Si O O O O Si O O O Si O O Si Si Si O Si O O O Si O Si O O O Si O O O Si O O O Hf O Hf O O Hf O O O O O Hf Hf O O O O O O Hf O Hf O O O O Hf O O O O O O Hf Hf Hf Hf O O Hf O O O Hf Hf O O O Hf O O O Hf Hf Hf O Hf O O O Hf Hf O O Hf O O O O O Hf O Yb O O O Yb Yb Yb O O O Yb O Yb Yb O O O O Yb", "tags": "01001011010111000000111110000110010111011001010100001110001000111111111121122112221212221211211211112221111212112222212221212222212112111211211111111111111111111111", "positions_angstrom": [[6.141, 8.973, 7.325], [7.19, 3.914, 15.411], [9.391, 1.949, 9.084], [10.166, 5.298, 6.278], [0.95, 7.633, 9.814], [6.963, 2.756, 8.437], [8.36, 3.188, 9.195], [0.079, 8.49, 15.218], [1.742, 6.793, 5.506], [4.482, 8.749, 10.504], [8.683, 5.002, 6.885], [8.846, 0.388, 11.127], [6.086, 5.069, 15.923], [2.241, 6.336, 13.246], [5.403, 3.307, 6.479], [3.148, 7.397, 7.683], [1.824, 9.548, 8.008], [3.17, 6.574, 6.279], [3.683, 3.306, 8.457], [4.172, 9.455, 9.074], [5.885, 9.234, 11.232], [0.456, 3.501, 12.772], [9.706, 5.798, 10.582], [3.082, 3.933, 9.965], [3.269, 9.043, 11.487], [0.199, 6.823, 6.029], [8.494, 9.266, 6.601], [4.538, 7.1, 5.55], [6.724, 8.22, 5.029], [6.131, 3.251, 13.151], [2.746, 2.516, 13.614], [7.877, 6.436, 6.663], [0.592, 8.653, 8.595], [2.49, 2.821, 10.98], [10.077, 9.801, 9.078], [9.029, 0.411, 9.56], [0.798, 6.199, 10.561], [6.243, 8.964, 12.785], [7.638, 0.006, 8.839], [8.386, 5.13, 11.287], [2.743, 7.742, 13.952], [3.407, 5.007, 6.53], [8.854, 4.558, 8.458], [1.892, 5.114, 9.912], [5.357, 8.448, 5.968], [1.595, 5.64, 14.608], [4.016, 9.436, 6.31], [1.151, 0.925, 12.352], [8.147, 7.855, 5.819], [7.968, 3.675, 6.199], [6.979, 1.038, 6.492], [7.304, 10.127, 7.312], [2.419, 1.966, 15.115], [5.434, 5.743, 9.913], [7.696, 9.46, 13.381], [4.506, 4.257, 7.446], [0.11, 7.644, 7.431], [5.345, 5.358, 8.359], [6.233, 7.374, 13.24], [3.329, 9.028, 7.758], [9.567, 7.525, 5.051], [6.842, 2.643, 6.827], [8.241, 3.594, 10.751], [1.892, 2.867, 18.754], [3.883, 8.75, 16.483], [6.917, 2.622, 14.37], [4.518, 4.551, 10.591], [3.427, 5.516, 12.635], [4.748, 7.152, 10.22], [1.654, 2.491, 12.372], [1.052, 6.48, 12.154], [0.486, 9.32, 13.895], [10.291, 3.42, 23.739], [0.042, 9.021, 18.072], [8.684, 4.682, 18.28], [10.289, 10.11, 22.213], [5.039, 8.992, 21.926], [6.674, 5.034, 20.038], [5.07, 6.357, 19.486], [5.038, 6.27, 21.727], [5.04, 3.74, 21.917], [6.787, 3.42, 23.736], [3.288, 0.182, 20.014], [8.539, 8.995, 21.92], [5.18, 1.184, 19.702], [6.789, 4.858, 22.207], [10.292, 6.226, 23.678], [10.287, 0.976, 23.69], [4.762, 8.298, 19.193], [1.538, 8.99, 21.922], [10.407, 5.037, 20.112], [3.28, 5.312, 20.093], [1.538, 7.518, 23.31], [1.51, 0.011, 18.008], [0.041, 3.822, 18.154], [8.54, 3.745, 21.924], [3.266, 0.554, 15.197], [9.659, 7.19, 14.87], [2.943, 3.035, 16.23], [5.128, -0.143, 15.569], [5.047, 1.019, 21.729], [8.539, 6.272, 21.724], [3.286, 8.666, 23.74], [3.974, 6.08, 17.826], [10.376, 10.252, 20.067], [6.127, 1.509, 15.278], [3.408, 3.996, 17.86], [1.539, 2.271, 23.315], [8.532, 6.106, 19.598], [5.038, 7.519, 23.313], [10.11, 2.217, 19.424], [7.015, 7.26, 18.997], [10.291, 4.856, 22.207], [3.29, 6.223, 23.682], [1.544, 6.267, 21.724], [10.287, 8.667, 23.737], [3.289, 10.104, 22.212], [3.309, 9.383, 18.232], [6.788, 6.226, 23.681], [6.789, 8.668, 23.739], [8.54, 1.025, 21.729], [1.384, 1.183, 19.642], [1.541, 3.738, 21.92], [8.568, 9.619, 18.437], [3.29, 3.417, 23.737], [3.29, 4.856, 22.207], [8.538, 7.522, 23.309], [5.041, 2.272, 23.311], [3.292, 0.975, 23.682], [6.626, 9.059, 18.273], [1.535, 1.018, 21.732], [1.511, 5.232, 17.887], [5.053, 9.686, 13.712], [6.789, 10.11, 22.214], [8.532, 0.879, 19.534], [6.715, 10.182, 20.068], [4.572, 2.869, 19.025], [8.54, 2.272, 23.316], [1.12, 8.063, 16.438], [8.234, 1.735, 17.717], [6.794, 0.978, 23.689], [6.951, 2.14, 19.923], [6.663, 9.153, 16.284], [1.484, 6.304, 19.58], [6.988, 6.32, 16.324], [10.146, 4.784, 14.224], [1.936, 8.134, 19.003], [6.849, 5.716, 10.776], [9.718, 9.586, 16.165], [9.454, 1.489, 15.975], [2.574, 9.804, 13.227], [9.576, 0.34, 12.941], [5.095, 0.125, 17.926], [0.883, 1.493, 15.254], [4.864, 5.521, 14.974], [7.612, 7.738, 14.9], [8.441, 1.927, 14.168], [3.014, 6.835, 15.908], [6.991, 3.421, 18.28], [8.455, 5.267, 12.888], [5.427, 4.235, 17.168], [10.05, 7.293, 18.998], [10.121, 3.559, 16.274], [5.423, 5.24, 12.86]]}, "run_times": ["melt and quench of 2 cells with the learned potential PET-MAD, 64 runs (164 atoms): 2,050 to 5,884 s each on 4 vCPUs (AMD EPYC, Intel Xeon).", "r²SCAN relaxation in VASP, 128 runs (164 atoms): 921 to 14,231 s each on 16 vCPUs (AMD EPYC, Intel Xeon).", "HSE06 single point in VASP, 4 runs (164 atoms): 1,206 to 1,840 s each on 16 vCPUs (AMD EPYC)."]}